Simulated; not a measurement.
{"material": "amorphous Hf₇₉Zr₁₅Ba₆ oxide", "family": "optical oxide films and glasses", "design": {"base": "Hf", "second": "Ba", "second_percent": 6, "third": "Zr", "third_percent": 15, "fourth": null, "fourth_percent": 0}, "nominal_atomic_percent": {"Ba": 2.04, "Hf": 26.87, "O": 65.99, "Zr": 5.1}, "method": "One cell of this glass, which learned potentials quenched from the melt and DFT then relaxed. One cell's values scatter about the glass's. Springs kept the hot anions from pairing. So fast a quench leaves more disorder than a real glass has, and the composition may really crystallise or unmix. VASP then calculated the cells in r²SCAN+rVV10 at one k-point, without spin. A cell counts as relaxed if no force is over 0.15 eV/Å. A learned potential proposes how the ions follow a strain or a field, and directions in which it slides are pinned. That can leave one cell's modulus a fifth too high. The moduli are Voigt's averages, an upper bound. Neighbours are counted within 1.32 times the cation's usual distance to its three nearest anions, and their means are over the cations. The mean bond length averages each kind of bond's median. The formation energy is from the elements' crystals and molecules, whose runs had their own cutoff and k-meshes, with no correction. The electrons' responses are plain r²SCAN's. The spectrum is of independent electrons on a finer mesh, with the empty bands raised by HSE06's shift. Tauc's line is fitted where α is 30,000 to 200,000 per cm, and no gap is given where it ends well below the cells' lowest transitions. The index is at 633 nm, from ε∞ in a finite field, with that spectrum's dispersion.", "check_against_measurements": {"summary": "Against measurements on dense films and bulk glasses of oxides and oxynitrides, this method's mean error, and its root-mean-square error in a change, were: density 1% low and 5% (45 cases); Young's modulus 18% low and 21% (29 cases); index 1% high and 3% (34 cases); dielectric constant κ 3% low and 37% (76 cases); Tauc gap 13% low and 23% (31 cases, and 1 with no value). Over amorphous materials of all sorts, they were 1% high and 2% for 50 bond lengths, and 1% high and 13% for 53 coordination numbers. No formation energy or thermal conductivity was compared.", "properties": {"density": {"bar": "met", "least_change_taken_as_resolved": "12%"}, "Young's modulus": {"bar": "missed, with an error in a change of 21% (23% among films), against a bar of 11% and 64% for predicting no change", "least_change_taken_as_resolved": "26%"}, "refractive index": {"bar": "missed, with an error in a change of 4.1% among films, against a bar of 3.5% and 19% for predicting no change", "least_change_taken_as_resolved": "7%"}, "dielectric constant κ": {"bar": "missed, with an error in a change of 37% (45% among films), against a bar of 15% and 90% for predicting no change", "least_change_taken_as_resolved": "57%"}, "Tauc gap": {"bar": "missed, with an error in a change of 23%, against a bar of 9% and 39% for predicting no change", "least_change_taken_as_resolved": "26%"}, "mean bond length": {"bar": "missed, with an error in a change of 2.7% among films, against a bar of 2% and 22% for predicting no change", "least_change_taken_as_resolved": "4%"}, "mean coordination number": {"bar": "missed, with an error in a change of 13% (15% among films), against a bar of 10% and 69% for predicting no change", "least_change_taken_as_resolved": "17%"}}}, "atoms_in_the_cell": {"Ba": 2, "Hf": 27, "O": 66, "Zr": 5}, "density_g_per_cm3": 8.653, "youngs_modulus_gpa": 136.673, "mean_coordination": 6.618, "mean_bond_length_angstrom": 2.181, "formation_energy_ev_per_atom": -3.712, "static_dielectric_constant": 19.854, "refractive_index": 2.09, "tauc_gap_ev": 5.444, "bulk_modulus_gpa": 123.218, "shear_modulus_gpa": 51.961, "electronic_dielectric_constant": 4.243, "hse06_gap_between_levels_at_gamma_ev": 5.342, "failures": [], "structure_from_the_learned_potential": {"cubic_cell_side_angstrom": 10.847, "positions_angstrom": {"Ba": [[2.318, 7.738, 1.969], [6.931, 4.319, 4.479]], "Hf": [[6.255, 2.051, 1.638], [3.425, 1.86, 6.415], [0.723, 5.461, 3.857], [5.789, 10.831, 8.299], [2.463, 10.752, 9.125], [5.292, 5.812, 1.011], [2.802, 3.182, 0.861], [8.189, 2.428, 7.498], [1.142, 8.026, 6.448], [0.247, 2.306, 8.903], [1.908, 5.112, 8.609], [4.163, 9.497, 5.825], [5.583, 9.352, 0.477], [3.737, 7.679, 9.105], [0.796, 0.339, 0.966], [6.465, 7.973, 3.332], [9.309, 7.853, 4.597], [9.996, 2.617, 2.402], [9.708, 5.701, 7.382], [3.384, 5.021, 5.65], [7.755, 4.007, 10.473], [0.331, 8.107, 9.572], [10.656, 5.271, 0.273], [8.517, 0.184, 10.407], [9.363, 8.562, 1.517], [7.516, 7.322, 9.769], [0.832, 10.608, 4.25]], "O": [[5.282, 8.094, 4.926], [9.228, 8.765, 10.221], [2.185, 10.626, 2.626], [4.271, 9.842, 9.618], [5.286, 5.496, 6.436], [3.962, 7.935, 7.09], [4.203, 3.281, 5.152], [2.286, 1.227, 10.686], [10.826, 7.281, 3.364], [4.054, 0.461, 4.868], [1.935, 1.532, 8.024], [8.711, 5.852, 10.525], [4.325, 7.67, 0.272], [10.582, 9.279, 5.348], [3.726, 10.768, 7.386], [2.587, 6.183, 4.185], [10.408, 7.887, 7.698], [6.864, 9.729, 9.784], [5.682, 6.212, 2.933], [6.442, 4.049, 1.357], [10.093, 1.706, 7.197], [10.067, 1.166, 4.127], [10.784, 7.278, 0.66], [7.537, 1.741, 5.723], [4.256, 3.12, 10.261], [6.09, 9.656, 6.8], [3.168, 3.798, 7.449], [9.75, 1.048, 1.113], [1.45, 9.555, 10.663], [9.372, 3.922, 1.044], [6.265, 5.446, 10.084], [1.801, 8.973, 8.204], [7.968, 6.627, 7.853], [5.174, 0.419, 0.913], [1.114, 2.198, 1.913], [10.499, 6.418, 5.655], [7.954, 9.463, 4.237], [8.911, 4.098, 6.436], [7.716, 0.746, 8.506], [0.914, 4.968, 1.94], [1.983, 6.243, 6.934], [3.516, 5.021, 1.2], [10.702, 9.781, 2.373], [5.794, 7.616, 8.758], [9.317, 3.221, 9.279], [6.767, 7.635, 0.838], [1.233, 3.839, 10.206], [10.587, 0.504, 9.743], [4.998, 9.222, 2.514], [1.526, 1.329, 5.351], [10.128, 3.902, 4.017], [8.403, 7.394, 2.789], [0.45, 3.976, 7.525], [7.988, 2.295, 2.834], [1.98, 6.891, 9.849], [6.972, 3.644, 8.56], [3.875, 5.65, 8.967], [2.228, 9.23, 5.143], [7.892, 10.016, 1.286], [10.79, 5.894, 9.114], [5.124, 1.93, 7.709], [7.413, 1.896, 0.027], [4.124, 2.32, 2.176], [6.12, 0.83, 3.318], [7.583, 6.937, 5.196], [1.571, 4.058, 5.169]], "Zr": [[7.934, 0.646, 4.167], [4.967, 3.921, 8.643], [6.14, 7.279, 6.723], [4.145, 0.368, 2.833], [0.05, 2.842, 5.659]]}}, "structure_relaxed_by_dft": {"cubic_cell_side_angstrom": 10.823, "positions_angstrom": {"Ba": [[2.32, 7.71, 1.973], [6.896, 4.292, 4.456]], "Hf": [[6.248, 2.049, 1.619], [3.426, 1.861, 6.394], [0.686, 5.465, 3.866], [5.776, 10.807, 8.295], [2.449, 10.728, 9.093], [5.269, 5.79, 0.998], [2.789, 3.168, 0.86], [8.16, 2.416, 7.465], [1.176, 7.989, 6.407], [0.239, 2.29, 8.876], [1.906, 5.088, 8.611], [4.17, 9.482, 5.813], [5.555, 9.331, 0.478], [3.716, 7.665, 9.08], [0.818, 0.33, 0.977], [6.444, 7.954, 3.307], [9.272, 7.834, 4.603], [9.986, 2.627, 2.385], [9.702, 5.67, 7.369], [3.354, 5.026, 5.652], [7.742, 4.007, 10.445], [0.323, 8.094, 9.539], [10.632, 5.265, 0.271], [8.515, 0.17, 10.38], [9.363, 8.512, 1.538], [7.492, 7.319, 9.747], [0.833, 10.577, 4.244]], "O": [[5.284, 8.074, 4.921], [9.214, 8.749, 10.206], [2.183, 10.606, 2.624], [4.258, 9.823, 9.606], [5.266, 5.463, 6.461], [3.918, 7.907, 7.054], [4.18, 3.293, 5.124], [2.29, 1.231, 10.654], [10.757, 7.279, 3.317], [4.07, 0.474, 4.869], [1.942, 1.54, 8.0], [8.691, 5.858, 10.523], [4.306, 7.643, 0.272], [10.571, 9.243, 5.34], [3.729, 10.742, 7.378], [2.513, 6.269, 4.261], [10.405, 7.837, 7.657], [6.855, 9.699, 9.776], [5.627, 6.2, 2.925], [6.429, 4.049, 1.345], [10.066, 1.693, 7.178], [10.059, 1.173, 4.115], [10.779, 7.266, 0.658], [7.513, 1.726, 5.694], [4.259, 3.132, 10.238], [6.083, 9.618, 6.806], [3.161, 3.792, 7.431], [9.754, 1.046, 1.092], [1.458, 9.529, 10.641], [9.351, 3.907, 1.024], [6.258, 5.453, 10.046], [1.792, 8.953, 8.18], [7.963, 6.617, 7.851], [5.163, 0.426, 0.903], [1.128, 2.192, 1.917], [10.477, 6.384, 5.622], [7.925, 9.425, 4.218], [8.882, 4.081, 6.417], [7.704, 0.738, 8.494], [0.893, 4.944, 1.951], [1.965, 6.206, 6.945], [3.483, 5.015, 1.208], [10.676, 9.774, 2.381], [5.768, 7.617, 8.739], [9.302, 3.225, 9.252], [6.737, 7.622, 0.851], [1.231, 3.817, 10.192], [10.574, 0.474, 9.693], [4.972, 9.213, 2.509], [1.533, 1.33, 5.347], [10.09, 3.898, 4.008], [8.363, 7.353, 2.788], [0.443, 3.968, 7.508], [7.987, 2.285, 2.806], [1.967, 6.869, 9.834], [6.964, 3.637, 8.541], [3.867, 5.648, 8.957], [2.236, 9.235, 5.129], [7.891, 9.993, 1.305], [10.766, 5.878, 9.102], [5.138, 1.929, 7.672], [7.412, 1.892, 0.017], [4.121, 2.322, 2.168], [6.116, 0.833, 3.303], [7.561, 6.897, 5.191], [1.569, 4.055, 5.145]], "Zr": [[7.932, 0.636, 4.132], [4.967, 3.936, 8.611], [6.127, 7.252, 6.714], [4.143, 0.384, 2.835], [0.05, 2.826, 5.636]]}}, "run_times": ["melt and quench on the learned potential PET-MAD-S 1.6 (with VASP's single points, to correct its pressure), 6 runs (100 atoms): 5,580 to 8,478 s each on 4 vCPUs (AMD EPYC, Intel Xeon).", "r²SCAN+rVV10 relaxation in VASP, 6 runs (100 atoms): 361 to 702 s each on 16 vCPUs (AMD EPYC, Intel Xeon).", "r²SCAN response to a field in VASP, 4 runs (100 atoms): 1,710 to 2,847 s each on 16 vCPUs (AMD EPYC).", "r²SCAN+rVV10 force constants in VASP, 4 runs (100 atoms): 523 to 1,090 s each on 16 vCPUs (AMD EPYC).", "r²SCAN+rVV10 elastic constants in VASP, 4 runs (100 atoms): 987 to 1,165 s each on 16 vCPUs (AMD EPYC).", "HSE06 levels in VASP, 4 runs (100 atoms): 317 to 374 s each on 16 vCPUs (AMD EPYC).", "r²SCAN optical spectrum in VASP, 4 runs (100 atoms): 516 to 1,003 s each on 16 vCPUs (AMD EPYC, Intel Xeon).", "r²SCAN+rVV10 elastic constants in VASP, with no result, 2 runs: 1,233 to 1,470 s each on 16 vCPUs (AMD EPYC)."]}